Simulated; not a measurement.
{"material": "amorphous SiO₂/largely crystalline HfO₂ with an oxide layer of 50% Be and 50% Sn", "family": "dipole layers between amorphous silica and largely crystalline hafnia", "design": {"dopant": "Sn", "codopant": "Be", "share": 50}, "added_cations_1e14_per_cm2": {"Be": 3.63, "Sn": 3.63}, "method": "Learned potentials made this structure. NEP89 quenched the two films, and PET-MAD relaxed them, and then, with every mass set to 25 u, melted the middle of the stack at 5000 K, held it at 3200 K for 4.5 ps, cooled it to 1400 K in 9 ps and then to 100 K, and relaxed it. r²SCAN at 500 eV (PAW, Γ point, dipole correction) then relaxed it for up to 12 steps, towards 0.12 eV/Å. Atoms tagged 0 stayed where the potentials put them, and those tagged 2 moved as one body. The undoped stacks' and crystalline oxides' values were calculated beforehand in the DFT code, with the same PAW files. A threshold shift is the vacuum step of a blank, which is the same stack with a layer of HfO₂, less this stack's.", "check_against_measurements": "This method missed its check: for six elements, differences between mean shifts were 0.32 V off, where 0.25 was allowed and predicting no change gives 0.44. That supports a large change's direction, and not its size. The other quantities are unchecked. No measured shift was compared for Be. No measured shift was compared for Sn.", "limits": "There is no silicon channel, gate metal or fixed charge, and the layer was put at the interface by hand. The potentials have no explicit long-range electrostatics. PET-MAD's energies favour large dipoles more than r²SCAN's do, so it probably exaggerates differences between layers. The slab's free faces can set its gap. The melt's height is fixed by an assumed volume for each oxide, which the added thickness mostly repeats.", "note": "This is one small glass. Its step scatters from glass to glass by 0.6 to 1.2 V, depending on the layer, so only the mean of many is a prediction. A state's shares are as the DFT code divides it among the atoms, and another division would give other shares.", "zero_of_the_shifts": "The blank only adds HfO₂ to HfO₂, which should shift nothing, yet its vacuum step lies 0.26 ± 0.05 V from that of the stack with no layer, for an unknown cause. So the zero of these shifts is unsure by about that much, and those from the blank were mostly more negative than the measured ones.", "threshold_shift_of_all_cells_V": {"mean": -0.002, "standard_error": 0.074, "cells": 120, "mean_from_the_stack_with_no_layer": 0.257}, "r2SCAN": {"vacuum_step_hafnia_less_silica_eV": -1.665, "slab_gap_eV": 1.749, "highest_filled_state_shares": {"O": 0.95, "Si": 0.0, "Hf": 0.05, "Be": 0.0, "Sn": 0.0}, "lowest_empty_state_shares": {"O": 0.53, "Si": 0.06, "Hf": 0.01, "Be": 0.0, "Sn": 0.39}, "threshold_shift_V": -0.01, "largest_force_left_eV_per_angstrom": 0.787, "dopants": {"Be": {"effective_coordination_number": 3.56, "oxygen_bond_angstrom": 1.599, "share_of_its_oxygens_on_Si": 0.4, "share_of_its_oxygens_on_Hf": 0.73}, "Sn": {"effective_coordination_number": 4.63, "oxygen_bond_angstrom": 2.011, "share_of_its_oxygens_on_Si": 0.67, "share_of_its_oxygens_on_Hf": 0.5}}, "Si_O_Si_bridges": 38, "oxygens_on_one_Si": 20, "O_O_bonds": 0}, "structure_from_the_learned_potentials": {"cell_angstrom": [10.5, 10.5, 29.0], "elements": "O O O Si O O O Si Si Si O O O O Si O O O O O O O O O O Si Si O O O Si Si O Si O O Si O O O Si Si Si O Si O O Si O O O O O O O O Si O Si O O Si Si O Si O Si Si O Si O O O Hf O O Hf O O Hf O O O Hf O O Hf Hf Hf O O Hf Hf O O O Hf Hf O O O O O O O Hf O Hf Hf Hf O O O O O O O Hf O O Hf O O Hf O Hf O O O Hf Hf O Hf O O O O O O O O Hf Hf O O Be O O O Sn Be Sn Sn O O O Be O O Be O O O Sn", "tags": "10011101101011011000001010011010111000100000101001110010001011000011011122122111111212222111221121222212211112121222111122112111111121211222212111111111111111111111", "positions_angstrom": [[6.531, 8.077, 14.54], [8.244, 7.063, 5.381], [1.873, 1.411, 7.2], [4.644, 2.396, 12.107], [1.494, 6.422, 13.334], [2.163, 6.239, 10.408], [1.326, 9.439, 7.469], [4.947, 6.764, 11.262], [9.74, 2.72, 9.853], [7.905, 9.722, 8.676], [6.294, 3.545, 9.893], [9.821, 8.393, 6.659], [4.852, 5.8, 10.016], [4.184, 2.817, 13.573], [4.308, 3.884, 6.589], [1.623, 1.398, 10.635], [5.886, 5.391, 15.533], [9.495, 9.501, 9.006], [7.973, 9.884, 5.466], [5.726, 4.216, 5.866], [7.394, 2.097, 5.733], [3.8, 10.243, 7.694], [9.884, 1.533, 14.941], [7.485, 3.846, 7.782], [7.597, 6.006, 9.598], [7.238, 3.66, 6.17], [0.405, 1.994, 6.949], [10.429, 2.98, 11.285], [9.776, 6.05, 12.34], [1.698, 5.361, 7.936], [6.354, 9.677, 14.321], [2.68, 9.256, 8.317], [4.08, 3.561, 11.066], [3.074, 0.882, 10.269], [8.325, 2.022, 10.315], [7.784, 0.582, 7.795], [1.443, 4.853, 6.405], [3.001, 4.612, 5.895], [6.236, 2.139, 12.054], [8.394, 4.509, 5.391], [8.338, 4.94, 8.64], [3.43, 1.327, 7.59], [1.965, 6.646, 8.875], [0.536, 7.417, 8.932], [6.711, 9.05, 11.352], [4.382, 4.26, 8.193], [9.473, 4.275, 9.524], [0.031, 8.687, 8.062], [7.431, 8.528, 7.638], [2.765, 9.822, 9.843], [3.999, 0.985, 11.589], [6.07, 6.151, 12.356], [0.649, 3.451, 6.313], [0.347, 5.81, 5.602], [7.072, 9.93, 10.031], [4.195, 2.248, 6.502], [9.213, 5.822, 5.917], [9.158, 5.789, 7.544], [2.444, 6.55, 14.677], [9.852, 1.128, 6.069], [3.545, 5.385, 14.565], [8.58, 1.001, 15.742], [8.248, 0.815, 6.242], [3.086, 7.684, 8.256], [8.273, 8.459, 6.222], [10.147, 2.132, 8.345], [10.336, 6.059, 13.825], [4.84, 4.202, 9.745], [3.798, 1.894, 9.062], [7.236, 2.955, 11.085], [9.932, 7.304, 14.729], [6.283, 9.883, 12.691], [9.209, 1.019, 21.343], [5.285, 9.856, 22.044], [8.956, 0.002, 17.042], [4.011, 2.713, 23.242], [5.484, 6.176, 21.731], [2.578, 2.638, 18.882], [9.592, 7.902, 21.03], [3.553, 7.68, 19.248], [8.012, 2.381, 16.397], [4.472, 7.6, 17.308], [4.393, 9.504, 19.695], [2.905, 7.739, 22.988], [2.686, 5.514, 18.111], [1.117, 4.389, 21.549], [5.378, 2.643, 21.701], [7.838, 0.976, 22.88], [0.447, 6.385, 21.531], [5.381, 8.239, 10.841], [2.225, 8.617, 18.043], [0.55, 10.027, 17.666], [2.664, 4.392, 22.851], [3.466, 9.694, 23.437], [9.008, 3.905, 21.111], [7.343, 6.782, 20.698], [0.046, 2.587, 21.808], [0.308, 3.095, 15.9], [6.084, 8.124, 22.533], [6.933, 5.964, 23.229], [3.871, 4.296, 21.206], [6.399, 4.362, 21.324], [4.95, 6.091, 19.49], [8.799, 9.497, 22.842], [1.21, 8.334, 22.079], [7.882, 0.282, 18.848], [7.327, 7.375, 17.714], [3.716, 4.204, 19.144], [9.139, 3.925, 19.087], [8.06, 7.598, 22.403], [4.859, 4.216, 17.447], [9.207, 2.646, 23.361], [5.07, 2.481, 19.463], [1.534, 2.722, 23.414], [1.635, 6.147, 23.292], [1.189, 0.73, 21.873], [6.242, 0.59, 17.77], [8.492, 7.698, 19.202], [5.046, 10.052, 15.26], [1.675, 0.359, 19.245], [10.296, 9.826, 21.28], [3.938, 7.766, 21.33], [9.761, 9.715, 19.297], [4.101, 3.569, 15.408], [6.222, 0.033, 23.619], [3.671, 0.787, 19.143], [7.923, 8.049, 11.657], [0.107, 2.633, 19.711], [7.36, 9.251, 19.945], [3.287, 9.005, 16.325], [0.839, 6.226, 18.054], [10.223, 7.866, 17.481], [7.971, 4.29, 22.727], [1.262, 9.323, 15.85], [6.502, 0.915, 21.315], [7.903, 2.25, 19.114], [9.803, 5.908, 19.478], [6.732, 2.728, 23.21], [9.363, 6.022, 22.739], [3.888, 0.917, 21.366], [4.09, 6.004, 23.25], [6.447, 2.76, 17.681], [2.764, 1.112, 23.012], [0.584, 1.564, 17.342], [3.492, 7.825, 14.626], [2.297, 6.455, 11.872], [7.837, 4.148, 11.958], [3.696, 0.293, 17.185], [7.347, 4.582, 18.144], [8.044, 6.066, 11.524], [0.274, 7.905, 15.862], [5.938, 6.048, 17.502], [1.094, 2.006, 12.506], [5.272, 2.128, 16.098], [2.254, 3.16, 15.733], [1.688, 6.853, 19.917], [1.163, 1.933, 18.793], [10.44, 4.613, 14.559], [3.738, 6.802, 12.314], [5.154, 0.607, 16.48], [10.439, 4.4, 17.485], [7.554, 0.128, 14.842], [1.555, 6.702, 16.0], [5.244, 6.655, 14.163]]}, "structure_after_r2SCAN": {"cell_angstrom": [10.5, 10.5, 29.0], "elements": "O O O Si O O O Si Si Si O O O O Si O O O O O O O O O O Si Si O O O Si Si O Si O O Si O O O Si Si Si O Si O O Si O O O O O O O O Si O Si O O Si Si O Si O Si Si O Si O O O Hf O O Hf O O Hf O O O Hf O O Hf Hf Hf O O Hf Hf O O O Hf Hf O O O O O O O Hf O Hf Hf Hf O O O O O O O Hf O O Hf O O Hf O Hf O O O Hf Hf O Hf O O O O O O O O Hf Hf O O Be O O O Sn Be Sn Sn O O O Be O O Be O O O Sn", "tags": "10011101101011011000001010011010111000100000101001110010001011000011011122122111111212222111221121222212211112121222111122112111111121211222212111111111111111111111", "positions_angstrom": [[7.467, 7.874, 14.395], [8.244, 7.063, 5.381], [1.873, 1.411, 7.2], [4.78, 2.263, 12.087], [2.083, 6.024, 13.206], [2.19, 6.11, 10.35], [1.326, 9.439, 7.469], [5.232, 6.739, 11.218], [9.738, 2.707, 9.812], [7.905, 9.722, 8.676], [6.363, 3.489, 9.968], [9.821, 8.393, 6.659], [4.968, 5.702, 10.054], [4.101, 2.424, 13.528], [4.308, 3.884, 6.589], [2.079, 1.232, 11.417], [6.723, 5.123, 15.409], [9.495, 9.501, 9.006], [7.973, 9.884, 5.466], [5.726, 4.216, 5.866], [7.394, 2.097, 5.733], [3.8, 10.243, 7.694], [10.839, 1.203, 14.446], [7.485, 3.846, 7.782], [7.647, 5.986, 9.644], [7.238, 3.66, 6.17], [0.405, 1.994, 6.949], [10.701, 2.918, 11.101], [10.228, 5.815, 12.229], [1.698, 5.361, 7.936], [7.13, 9.45, 14.182], [2.68, 9.256, 8.317], [4.147, 3.446, 11.09], [3.279, 0.84, 10.368], [8.405, 2.01, 10.436], [7.784, 0.582, 7.795], [1.443, 4.853, 6.405], [3.001, 4.612, 5.895], [6.38, 2.318, 12.283], [8.394, 4.509, 5.391], [8.338, 4.94, 8.64], [3.43, 1.327, 7.59], [1.965, 6.646, 8.875], [0.536, 7.417, 8.932], [7.068, 8.946, 11.274], [4.382, 4.26, 8.193], [9.47, 4.27, 9.545], [0.031, 8.687, 8.062], [7.431, 8.528, 7.638], [2.683, 9.917, 9.83], [4.564, 0.821, 11.338], [6.39, 6.15, 12.295], [0.649, 3.451, 6.313], [0.347, 5.81, 5.602], [7.215, 10.008, 10.074], [4.195, 2.248, 6.502], [9.213, 5.822, 5.917], [9.158, 5.789, 7.544], [3.227, 6.236, 14.406], [9.852, 1.128, 6.069], [4.378, 5.101, 14.238], [9.465, 0.703, 15.416], [8.248, 0.815, 6.242], [3.086, 7.684, 8.256], [8.273, 8.459, 6.222], [10.147, 2.132, 8.345], [10.976, 5.598, 13.6], [4.889, 4.129, 9.746], [3.798, 1.894, 9.062], [7.338, 3.001, 11.178], [10.612, 6.583, 14.766], [6.716, 9.712, 12.652], [10.03, 0.718, 21.154], [6.107, 9.554, 21.855], [9.865, -0.319, 16.653], [4.833, 2.412, 23.052], [6.306, 5.875, 21.542], [3.357, 2.313, 18.774], [10.401, 7.621, 20.827], [4.373, 7.356, 19.084], [9.094, 2.15, 16.06], [5.313, 7.286, 17.088], [5.202, 9.197, 19.477], [3.726, 7.437, 22.798], [3.514, 5.211, 17.998], [1.938, 4.088, 21.359], [6.2, 2.342, 21.512], [8.66, 0.675, 22.69], [1.269, 6.084, 21.342], [5.795, 8.129, 10.696], [3.068, 8.307, 17.842], [1.385, 9.619, 17.45], [3.486, 4.09, 22.661], [4.287, 9.392, 23.247], [9.821, 3.593, 20.922], [8.164, 6.493, 20.494], [0.868, 2.286, 21.619], [1.076, 2.778, 15.934], [6.906, 7.823, 22.344], [7.755, 5.662, 23.039], [4.693, 3.995, 21.016], [7.221, 4.06, 21.135], [5.786, 5.781, 19.293], [9.62, 9.196, 22.652], [2.032, 8.032, 21.889], [8.74, -0.029, 18.547], [8.201, 7.003, 17.489], [4.54, 3.843, 18.967], [9.918, 3.627, 18.944], [8.881, 7.296, 22.213], [5.641, 3.883, 17.228], [10.029, 2.345, 23.172], [5.907, 2.148, 19.188], [2.355, 2.42, 23.224], [2.457, 5.846, 23.103], [2.01, 0.429, 21.684], [7.163, 0.34, 17.383], [9.294, 7.392, 19.023], [5.867, 9.736, 15.17], [2.44, 0.027, 19.034], [11.118, 9.525, 21.09], [4.76, 7.465, 21.14], [10.56, 9.412, 19.047], [4.772, 3.317, 15.247], [7.044, -0.268, 23.43], [4.45, 0.474, 18.992], [8.362, 8.004, 11.517], [0.893, 2.319, 19.483], [8.136, 8.974, 19.613], [4.138, 8.725, 16.166], [1.687, 5.928, 17.913], [11.073, 7.543, 17.287], [8.792, 3.988, 22.537], [2.078, 8.908, 15.632], [7.324, 0.613, 21.125], [8.733, 1.932, 18.808], [10.645, 5.593, 19.306], [7.554, 2.427, 23.02], [10.185, 5.721, 22.549], [4.71, 0.615, 21.176], [4.911, 5.703, 23.061], [7.271, 2.465, 17.39], [3.586, 0.811, 22.823], [1.409, 1.238, 17.102], [4.298, 7.519, 14.49], [2.634, 6.395, 11.712], [8.102, 4.152, 11.989], [4.517, 0.054, 17.022], [8.151, 4.246, 17.932], [8.433, 6.027, 11.454], [1.074, 7.404, 15.705], [6.758, 5.73, 17.39], [1.035, 2.258, 12.667], [6.078, 1.887, 15.751], [2.968, 3.123, 15.826], [2.494, 6.625, 19.73], [1.962, 1.58, 18.64], [11.239, 3.888, 13.922], [3.947, 6.99, 12.103], [5.945, 0.372, 16.272], [11.181, 4.151, 17.278], [8.381, -0.054, 14.5], [2.376, 6.29, 15.776], [6.089, 6.501, 14.218]]}, "run_times": ["melt and quench of 2 cells with the learned potential PET-MAD, 64 runs (164 atoms): 2,167 to 7,486 s each on 4 vCPUs (AMD EPYC, Intel Xeon).", "r²SCAN relaxation, 128 runs (164 atoms): 135 to 988 s each on 16 vCPUs (AMD EPYC, Intel Xeon).", "HSE06 single point, 4 runs (164 atoms): 730 to 1,393 s each on 16 vCPUs (AMD EPYC, Intel Xeon)."]}